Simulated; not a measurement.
{"formula": "Al2Si2O7", "space_group": "C2/c", "property": "point defect", "of": {"defect": "P on Si's site"}, "method": {"name": "DD-RSH-CAM supercell at one k-point, with the atoms held where r²SCAN left them after a search in PBEsol, and corrected for its size", "program": "VASP 6.6.1, with our DFT code for the band gap and the permittivities, and pydefect 0.10.1 for the correction", "known_error": "Seventeen donors' levels were 0.19 eV from measured ones on average, but the six deeper than 0.1 eV were 0.4 off and the worst 1.7."}, "notes": ["Charges from +1 to −1 were calculated, in a supercell of 88 atoms whose images lie 9.5 Å apart. There, at one mean-value k-point, away from Γ, VASP relaxed twelve defect structures with PBEsol, and then, with r²SCAN, the best at each charge that the defect held. A relaxation stops, often at its first step in the second functional, once it is predicted to gain under 4 meV more in the first or 8 meV in the second, and that gain is counted. One that runs out of steps may have up to 50 meV left. The size correction (after Kumagai and Oba) uses a static permittivity of 5.7 to 7.1 by axis.", "VASP then ran DD-RSH-CAM on four of the defect's structures and on the perfect cell, with the atoms held. Those are the states that were stable in r²SCAN or might become so, and the hybrid hasn't tested any other charge. The valence-band top is the perfect cell's highest level, moved by r²SCAN's step from its k-point to the true top, and the gap of 9.7 eV is DD-RSH-CAM's by our DFT code. DD-RSH-CAM's share of exact exchange falls from 100% at short range to 37% at long range, which is the inverse of the crystal's electronic permittivity, and is half way between at 0.3 Å.", "Only the nearest neighbours are listed, so longer bonds may be left out.", "In our tests on nine oxides of Zn, Cd or main-group metals, DD-RSH-CAM's gap was always wider than the measured one, by 0.7 eV on average. So this gap may be too wide, and levels may lie nearer one edge or both than is given.", "The remaining notes are on the crystal's structure and ground state.", "The gap in r²SCAN is typically 20 to 30% too narrow, by our tests."], "caution": "Some of these results are doubtful; see the notes after them.", "values": {"host_band_gap_eV": 9.69, "stable_charges": [1, -1], "transition_levels": [{"charges": "+1/-1", "above_valence_band_eV": 7.75, "below_conduction_band_eV": 1.95}]}, "structure": {"cell": {"a": 6.91, "b": 7.656, "c": 9.4, "beta": 111.5}, "sites": [["Al", "8f", 0.1753, 0.0743, 0.4782], ["Si", "8f", 0.2386, 0.2533, 0.7953], ["O", "4e", 0, 0.6817, 0.25], ["O", "8f", 0.1078, 0.0901, 0.1055], ["O", "8f", 0.2144, 0.4209, 0.106], ["O", "8f", 0.2192, 0.2685, 0.366]], "relaxed_in": "r²SCAN", "starting_structure": "a calculated one from the Materials Project"}, "ground_state": {"method": "r²SCAN", "program": "our DFT code", "energy_above_hull_meV_per_atom": 8, "magnetic_order": "none"}, "notes_on_the_results": {"notes": ["As the Fermi level rises through the gap, the defect's charge goes from +1 to −1. (+1/−1) lies 7.75 eV above the valence-band top and 1.95 eV below the conduction-band bottom. It takes more than one electron at once (negative U), and there the charge 0 lies 0.93 eV higher.", "Counting from the valence-band top, the study from r²SCAN's energies, in HSE06's gap of 7.2 eV, has (+1/0) at 5.40 eV; (0/−1) unsettled at 6.18 eV. That puts (+1/0) 1.78 eV below HSE06's conduction-band bottom. That study's energy at a charge of 0 isn't plain r²SCAN's, whose self-interaction tends to spread a carrier. The trapped electron's energy is taken from its orbital, as calculated in the same structure without that carrier. Not all of that study's levels are settled.", "At a charge of +1, it has 4 O at 1.51 to 1.57 Å, where Si had 4 O at 1.59 to 1.65 Å. At a charge of −1, it has 3 O at 1.58 to 1.68 Å, where Si had 4 O at 1.59 to 1.65 Å (of which 1 O is now 2.59 Å away), and one O atom has moved 1.1 Å away from the defect's site.", "At a charge of +1, DD-RSH-CAM leaves a force of 0.9 eV/Å, net of any in the perfect cell, on an atom, so that state might gain up to some tenths of an eV by relaxing. With self-interaction taken out, the study in r²SCAN traps an electron 1.78 eV from the conduction-band bottom, at a charge of 0. Methods can differ by half an eV or more on such a carrier, even on one structure."]}, "run_times": {"this_property": ["Our DFT code, r²SCAN DFPT permittivity and Born charges with their ground state (22 atoms, 45 k-points, further k-points of its own for the field's response): 3 s on one H100 GPU.", "Our DFT code, RPA@r²SCAN dielectric matrix at one q-point with its ground state (22 atoms, 3 k-points, 965 empty bands, 150 eV screening cutoff): 20 s on 16 vCPUs (AMD EPYC).", "Our DFT code, DD-RSH-CAM single point (22 atoms, 30 k-points): 30 s on 16 vCPUs (AMD EPYC).", "Our DFT code, r²SCAN single point (22 atoms, 45 k-points): 8 s on 4 vCPUs (AMD EPYC).", "Our DFT code, HSE06 single point (22 atoms, 30 k-points): 32 s on 16 vCPUs (AMD EPYC).", "Our DFT code, r²SCAN single point with band energies (22 atoms, 108 k-points, bands at 4 k-points): 6 s on 16 vCPUs (AMD EPYC).", "Our DFT code, r²SCAN DFPT Γ-point phonons, permittivity and Born charges with their ground state (22 atoms, 45 k-points, further k-points of its own for the field's response): 4 s on one H100 GPU.", "pydefect, finite-size charge corrections, 17 runs: 2 to 3 s each on 4 vCPUs, summing to 37 s.", "Its runs, timed or not, include those on the perfect crystal, and the semilocal search for the defect's structures."]}}